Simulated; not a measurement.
{"formula": "LaCuMg2S4", "space_group": "Cmcm", "property": "spin–orbit splittings at the band edges", "method": {"name": "r²SCAN with spin–orbit coupling", "program": "dft", "known_error": "In our tests on 11 semiconductors with no atom heavier than tellurium, r²SCAN's split-off energies were typically 5% under the measured ones (in Carrier and Wei, arXiv:cond-mat/0403409), while its gaps are usually too narrow, and its spin splittings have had only one test against measurement (Sakano et al., arXiv:1205.3005)."}, "notes": ["The bands, and so the gap, were made self-consistent with spin–orbit coupling, with no atom moved.", "The crystal has an inversion, which with time reversal keeps every level twofold, so no band's spins are split.", "Coordinates of k are in the reciprocal axes of the conventional cell.", "The remaining notes are on the crystal's structure and ground state.", "r²SCAN puts Cu's and Ag's filled d levels too high, so such a compound's gap is typically 0.6 to 1.1 eV too narrow, and can close."], "structure": {"cell": {"a": 3.839, "b": 12.507, "c": 12.87}, "sites": [["La", "4c", 0, 0.1184, 0.25], ["Cu", "4c", 0, 0.8491, 0.25], ["Mg", "8f", 0, 0.3733, 0.0553], ["S", "4a", 0, 0, 0], ["S", "4c", 0, 0.4464, 0.25], ["S", "8f", 0, 0.2711, 0.6143]], "relaxed_in": "r²SCAN", "starting_structure": "a calculated one from the Alexandria database"}, "values": {"r²SCAN_gap_without_the_coupling_eV": 1.47, "r²SCAN_gap_with_the_coupling_eV": 1.47, "valence_top_at": "Γ", "conduction_bottom_at": "zone-boundary point k = (0, 1, 0)", "valence_spin_splitting_meV": 0, "valence_spin_splitting_coefficient_α_eV_Å": 0, "conduction_spin_splitting_meV": 0, "conduction_spin_splitting_coefficient_α_eV_Å": 0}, "ground_state": {"method": "r²SCAN", "program": "dft", "energy_above_hull_meV_per_atom": 42, "magnetic_order": "none"}, "notes_on_the_results": {"notes": ["Without the coupling, neither edge is a threefold level that lies clear of the other bands, so no split-off energy is given."]}, "run_times": {"this_property": ["r²SCAN+SOC single point with band energies (16 atoms, 40 k-points, with a search for the band edges): 5.9 min on 16 vCPUs (Intel Xeon)."]}}